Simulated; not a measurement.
{"formula": "TaVRu", "space_group": "P4/nmm", "property": "plasma frequency and Fermi velocity", "method": {"name": "r²SCAN", "program": "The DFT code and BoltzTraP2 26.3.1", "known_error": "In our tests on 28 metals, its plasma frequencies missed the measured ones by 13% in the median and were mostly too high, most of all in the magnets Fe and FeSn, at 1.7 and 2.6 times the measured."}, "notes": ["BoltzTraP2 interpolated the bands from 528 irreducible k-points. The sums over the Fermi surface are at 300 K, without spin–orbit coupling. The plasma frequency is Drude's, unscreened. All electrons are taken to have one mean free path λ, which isn't calculated. Correlations that make electrons heavier are left out.", "These are the figures of the magnetic order that is given, and can change much with that order."], "caution": "The crystal's structure or ground state is in some doubt; see the notes after the results.", "structure": {"origin_choice": 2, "cell": {"a": 3.074, "c": 9.482}, "sites": [["Ta", "2c", 0.25, 0.25, 0.0971], ["V", "2c", 0.25, 0.25, 0.428], ["Ru", "2c", 0.25, 0.25, 0.736]], "relaxed_in": "r²SCAN", "starting_structure": "a calculated one from the Alexandria database"}, "values": {"plasma_frequency_eV": 4.23, "rms_fermi_velocity_1e5_m_per_s": 4.28, "resistivity_times_mean_free_path_1e-16_ohm_m2": 13.5, "lowest_plasma_frequency_eV": 3.11, "highest_plasma_frequency_eV": 4.69, "resistivity_times_mean_free_path_along_best_axis_1e-16_ohm_m2": 11.1, "resistivity_times_mean_free_path_along_worst_axis_1e-16_ohm_m2": 23.3, "spin_polarisation_of_current_percent": -8}, "ground_state": {"method": "r²SCAN", "program": "dft", "energy_above_hull_meV_per_atom": 56, "magnetic_order": "ferromagnetic", "kind_of_order_is_decided_in_this_method": false}, "notes_on_the_results": {"notes": ["The plasma frequency is 4.69 eV in the ab plane and 3.11 along c, with a root mean square of 4.23.", "The resistivity times λ is 11.1 × 10⁻¹⁶ Ω m² in the ab plane and 23.3 along c, with a harmonic mean of 13.5.", "The mean plasma frequency is 2.87 eV for the majority spin and 3.10 eV for the minority spin, which add in squares. In these sums the two spins have 0.38 and 0.17 states per eV and atom, with root-mean-square velocities of 3.51 and 5.60 × 10⁵ m/s. With one relaxation time, the current's spin polarisation is 8%, in favour of the minority spin.", "The remaining notes are on the crystal's structure and ground state.", "The magnetic order is undecided, since the lowest states are too close to rank with confidence. DFT often gives a metal weak moments that the real one lacks, so this one's may not be real."]}, "run_times": {"this_property": ["r²SCAN single point with band energies (6 atoms, 1,024 k-points, bands at 98 k-points, spin-polarised): 59 s on 4 vCPUs (Intel Xeon).", "r²SCAN single point with band energies, 4 runs (6 atoms, 1,024 k-points, spin-polarised): from 6 s (bands at 216 k-points) to 30 s (bands at 320 k-points) on 16 vCPUs, summing to 71 s.", "BoltzTraP2, band interpolation and Boltzmann transport, 3 runs (6 atoms): from 9 s (13 bands, 528 irreducible k-points) to 13 s (13 bands, 216 irreducible k-points) on 4 vCPUs (AMD EPYC), summing to 33 s.", "Together these used 25 vCPU-minutes."]}}